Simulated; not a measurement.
{"formula": "AlRuO4", "space_group": "P2_1/c", "property": "electronic permittivity and Born charges", "method": {"name": "HSE06 perturbation theory, with the ions held, on the structure from r²SCAN, in its magnetic order", "program": "dft", "known_error": "In our tests of HSE06 on 15 magnetic insulators, beside four in which it gave no value or didn't finish, the electronic permittivity was typically 6% from the measured one, and no crystal's mean error was much over 10%, except in two compounds of Eu, whose values were 20 and 51% too high, but no tested crystal had a moment on a 4d or 5d metal."}, "notes": ["The indices and the reflectance, at normal incidence, hold well below the gap and above the vibrations, and the polarisability is by Clausius and Mossotti's relation. A single permittivity is a mean over directions, and the single index and the reflectance follow from the mean electronic permittivity. The principal indices are listed lowest first, and the birefringence is their spread.", "Tensors have x along a and y in the plane of a and b, and a Born tensor is that of the atom at its site's listed position, with a row for each direction of the field. An element's sites are numbered in the structure's order.", "The structure's stability wasn't tested in HSE06.", "The remaining notes are on the crystal's structure and ground state.", "r²SCAN can choose the wrong magnetic order, or give one to a crystal that really has none."], "caution": "Some of these results are doubtful; see the notes after them.", "values": {"electronic_permittivity": 7.52, "refractive_index": 2.74, "principal_refractive_indices": [2.582, 2.729, 2.907], "birefringence": 0.325, "reflectance_below_the_gap": 0.217, "electronic_polarisability_Å3_per_formula_unit": 9.61, "electronic_permittivity_tensor": [[6.7, 0, -0.25], [0, 7.45, 0], [-0.25, 0, 8.41]], "born_charges_e": [{"site": "Al", "mean": 3.64, "tensor": [[4.35, 1.89, 1.03], [0.79, 3.04, -1.49], [1.19, 0.32, 3.54]]}, {"site": "Ru", "mean": 6.9, "tensor": [[5.49, -0.17, -0.59], [1.31, 7.07, 1.35], [-0.78, -1.12, 8.14]]}, {"site": "O1", "mean": -2.39, "tensor": [[-3.01, 1.01, -0.88], [1.03, -2.02, 0], [-0.76, 0.01, -2.14]]}, {"site": "O2", "mean": -2.88, "tensor": [[-1.91, -0.94, 0.66], [-1.0, -3.03, 1.74], [0.55, 1.81, -3.71]]}]}, "structure": {"cell": {"a": 5.343, "b": 4.495, "c": 5.357, "beta": 114.05}, "sites": [["Al", "2a", 0, 0, 0], ["Ru", "2d", 0.5, 0, 0.5], ["O", "4e", 0.1496, 0.1975, 0.3456], ["O", "4e", 0.3424, 0.692, 0.6476]], "relaxed_in": "r²SCAN", "starting_structure": "a calculated one from the Alexandria database"}, "ground_state": {"method": "r²SCAN", "program": "dft", "energy_above_hull_meV_per_atom": 7, "magnetic_order": "antiferromagnetic"}, "notes_on_the_results": {"notes": ["Where the gap without exact exchange is narrow or closed, as it is here, HSE06's electronic permittivity can be far off.", "The remaining notes are on the crystal's structure and ground state.", "The crystal lies 7 meV per atom above another structure of this formula, one from our own calculations in space group I4_1md.", "Without a U, the gap in r²SCAN of a compound with moments on an open d shell can be several times too narrow.", "The ground state leaves out spin–orbit coupling, which is strong on Ru, and can change or remove the moments, and with them the order and any gap."]}, "run_times": {"this_property": ["HSE06 single point (24 atoms, 32 k-points, spin-polarised): 3.4 min on 16 vCPUs (Intel Xeon).", "HSE06 DFPT permittivity and Born charges with their ground state (24 atoms, 32 k-points, spin-polarised): 28 min on 16 vCPUs (AMD EPYC).", "Together these used 8.3 vCPU-hours."]}}